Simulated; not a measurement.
{"material": "amorphous Ni₅₀B₄₀Ta₁₀", "nominal_atomic_percent": {"B": 40.0, "Ni": 50.0, "Ta": 10.0}, "how_its_cells_were_made": "The learned potential PET-MAD-S 1.6 cooled 6 melts of about 100 atoms (starting temperature 3000 to 3700 K) at 81 to 100 K/ps, with its pressure corrected to DFT's, to 45% of their starting temperature, and then to 300 K in a few ps. VASP, in r²SCAN at one k-point, without spin, then relaxed each glass's atoms and volume at 0 K. So fast a quench leaves more disorder than a real glass has, and the composition may really crystallise or unmix.", "cell": "Number 3 of 6. One cell's values scatter about the glass's.", "atoms_in_the_cell": {"B": 40, "Ni": 50, "Ta": 10}, "structure": {"method": "A learned potential's quench, relaxed in r²SCAN by VASP.", "cubic_cell_side_angstrom": 9.793, "positions_angstrom": {"B": [[9.18, 0.73, 4.75], [3.61, 6.33, 7.82], [7.07, 5.35, 9.12], [4.84, 1.26, 6.43], [0.45, 2.13, 4.48], [0.07, 2.41, 2.69], [0.87, 0.45, 8.82], [6.52, 7.58, 2.07], [2.55, 0.13, 3.59], [0.34, 5.1, 2.3], [2.88, 8.8, 6.18], [5.68, 8.47, 9.07], [5.12, 5.04, 0.88], [5.72, 0.93, 3.17], [2.03, 2.8, 7.23], [3.77, 5.26, 1.85], [0.78, 6.06, 7.24], [1.71, 7.76, 0.73], [1.77, 5.06, 5.22], [0.02, 7.32, 8.2], [3.84, 2.9, 4.06], [2.88, 2.11, 1.09], [6.24, 7.85, 5.14], [6.41, 2.23, 2.23], [0.32, 8.88, 1.81], [9.12, 6.06, 3.54], [0.72, 3.31, 8.31], [8.05, 4.54, 6.12], [9.26, 9.07, 5.67], [7.65, 1.34, 7.45], [7.88, 7.95, 5.81], [4.45, 4.84, 7.41], [3.2, 6.54, 2.95], [0.06, 2.05, 9.32], [8.75, 0.15, 1.52], [7.78, 6.38, 2.4], [4.52, 9.62, 9.7], [6.63, 5.83, 1.2], [3.32, 6.02, 4.7], [6.58, 4.3, 5.09]], "Ni": [[5.64, 8.78, 3.42], [5.88, 0.5, 8.09], [2.13, 2.0, 9.02], [8.5, 2.29, 1.13], [0.88, 1.03, 1.03], [0.41, 4.08, 4.01], [8.56, 5.02, 0.77], [4.51, 1.84, 9.74], [2.28, 6.93, 6.21], [2.11, 8.35, 2.52], [1.95, 5.88, 1.36], [6.37, 5.17, 6.95], [2.89, 0.83, 6.84], [8.45, 6.02, 7.64], [1.34, 8.91, 4.95], [0.56, 5.12, 9.0], [3.98, 2.82, 7.42], [4.7, 6.66, 6.05], [3.56, 8.04, 4.33], [4.5, 4.29, 5.41], [8.28, 2.76, 5.28], [2.85, 4.5, 3.47], [2.43, 4.79, 7.13], [6.58, 3.64, 0.94], [2.25, 2.1, 2.99], [7.92, 1.28, 3.22], [4.83, 9.1, 6.04], [3.88, 0.44, 2.0], [4.42, 3.18, 2.06], [5.87, 2.66, 4.17], [4.11, 0.98, 4.47], [8.59, 8.8, 7.53], [0.94, 3.54, 1.12], [6.26, 2.7, 6.67], [9.65, 6.94, 5.63], [2.16, 2.94, 5.32], [7.51, 6.15, 4.92], [0.55, 0.45, 3.22], [2.56, 9.41, 9.77], [1.23, 8.86, 7.4], [6.47, 7.79, 7.31], [9.71, 6.98, 1.67], [2.03, 6.96, 8.79], [8.38, 0.66, 9.18], [5.55, 3.9, 8.78], [1.31, 6.44, 3.8], [0.19, 8.62, 9.62], [5.3, 6.33, 8.92], [3.93, 8.29, 8.03], [0.17, 4.22, 6.51]], "Ta": [[8.18, 3.37, 8.38], [7.69, 7.56, 0.02], [7.88, 4.07, 3.06], [8.34, 8.4, 3.44], [7.02, 0.37, 5.52], [6.47, 0.09, 1.12], [4.32, 7.56, 1.12], [5.44, 5.81, 3.36], [3.19, 4.39, 9.57], [0.14, 1.37, 6.84]]}}, "density": {"method": "The volume that VASP's r²SCAN gave after the learned potential's quench.", "known_error": "Against 31 measured amorphous metals it was 3% high on average, and its root-mean-square error in a change was 9%.", "g_per_cm3": 9.15}, "resistivity": {"method": "Calculated by the Kubo–Greenwood formula, in r²SCAN without spin, by our plane-wave PAW DFT code, at 500 eV on a shifted 3×3×3 mesh. The formula's delta function is broadened to a half-width of 0.1 eV at 1/e of its height. The conductivity is averaged over the axes. The structure is VASP's relaxed one, with no thermal motion, so the temperature enters only by the Fermi function. Spin–orbit coupling, localisation beyond the cell, and a real sample's impurities, voids and surfaces are left out.", "known_error": "It narrowly missed our bar on 93 measured amorphous metals with under 40% of Mn, Fe and Co. It was about 10% low on average, and the root-mean-square error of the logarithm was 26% (32% among films), against 53% for one constant. By a split made afterwards, the 71 that are based on transition metals give 21% against 28%, with 83% of clearly different pairs in the right order, where our bar is 85%. All ten that measure over 300 µΩ cm came out at 0.4 to 0.7 of that. Only one of the 93 held nitrogen, and none was a boride or phosphide of an early transition metal.", "cautions": ["Some of these results are doubtful; see the notes after them."], "at_300_k_microohm_cm": 175.0, "at_other_broadenings_microohm_cm": {"0.05 eV": 214.0, "0.2 eV": 165.0, "0.4 eV": 165.0}, "notes_on_the_results": {"cautions": ["Halving or doubling the broadening changes it by over a fifth, so it isn't converged.", "Among the checked alloys that were calculated at 100 to 200 µΩ cm, one constant did as well as this method (22%), so a small difference from another such alloy may not be real."]}}, "density_of_states": {"method": "Our sums over the same levels, in r²SCAN without spin, by our plane-wave PAW DFT code, each broadened by exp(−x²/s²) with s = 0.15 eV, and counting both spins.", "known_error": "It wasn't checked against measurements. A measured Sommerfeld coefficient is larger than the bare one, by the electrons' coupling to vibrations and spins.", "at_the_fermi_level_per_ev_and_atom": 0.43}, "run_times": ["r²SCAN ground state and Kubo–Greenwood sums in our DFT code (100 atoms): 122 s on 16 vCPUs (AMD EPYC)."]}